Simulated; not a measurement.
{"formula": "Co3Al2Si3O12", "space_group": "Ia-3d", "property": "the elastic constants, and the bulk, shear and Young's moduli", "method": {"name": "small strains, starting from the crystal as relaxed in vdW-DF3-opt2", "program": "VASP 6.6.1", "run_in": "vdW-DF3-opt2", "as_run": ["VASP strained the relaxed crystal, in vdW-DF3-opt2."], "in_general": "The cell is strained slightly along each independent direction, its atoms are relaxed, and the elastic constants are read from the stresses, in the ground state's own method and magnetic order. The moduli are Hill's means for a dense polycrystal at 0 K. They say how a perfect crystal gives at first, and nothing of when it yields or breaks. Our DFT code, VASP or ABINIT gives the forces and stresses, and our own scripts fit the constants to them. Outside our DFT code they also relax the atoms, and they correct VASP's stress for its cutoff."}, "notes": ["VASP strained the relaxed crystal, in vdW-DF3-opt2."], "values": {"bulk_modulus_in_GPa": null, "shear_modulus_in_GPa": null, "Young's_modulus_in_GPa": null}, "structure": {"cell": {"a": 11.469}, "sites": [["Co", "24c", 0.125, 0, 0.25], ["Al", "16a", 0, 0, 0], ["Si", "24d", 0.375, 0, 0.25], ["O", "96h", 0.0335, 0.0528, 0.6527]], "relaxed_in": "vdW-DF3-opt2", "starting_structure": "a measured one from the Crystallography Open Database"}, "notes_on_the_results": {"notes": ["Stiffness: no result. A strained cell's calculation didn't finish."]}, "run_times": {"this_calculation": ["The learned potential PET-OMat, finite-difference Hessian to precondition DFT's relaxation, 2 runs (80 atoms): 26 s each on 4 vCPUs (AMD EPYC).", "VASP, vdW-DF3-opt2 relaxation in a fixed cell for the elastic constants (80 atoms, 5×5×5 k-mesh, spin-polarised, 4 steps): 4.5 h on 32 vCPUs (AMD EPYC).", "VASP, vdW-DF3-opt2 relaxation in a fixed cell for the elastic constants, unfinished (80 atoms, 5×5×5 k-mesh, spin-polarised): 10 h on 32 vCPUs (Intel Xeon).", "Together these used 463 vCPU-hours."]}}